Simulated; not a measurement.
{"formula": "V2Ni9Pt", "space_group": "P4/mmm", "property": "relaxed structure and formation energy", "method": {"name": "r²SCAN", "program": "dft", "known_error": "On alloys and other crystals with few anions or none in our tests, it missed measured formation enthalpies by 0.05 eV per atom and volumes by 1.5% on average. Its competing phases and elements may have used any of our builds. Put on one zero, their energies agreed within 0.13 meV per atom in nine of ten, but about one magnetic run in fifty ended in another state."}, "notes": ["A learned potential took the relaxation's first steps, and DFT finished it. No distortion of lower symmetry was looked for, except any that an order of spins or orbitals brings, so the crystal may be unstable against one.", "The values with spin–orbit coupling rest on a further run, with no atom moved. All the others leave it out.", "The hull is built from a list of measured and predicted phases of these elements, in the same method. Most of those were relaxed by a learned potential and then loosely by DFT, which in a few left the potential's cell as it was.", "In our tests the cohesive energies of 22 transition metals missed by 0.4 eV per atom on average, and a compound carries its elements' errors in proportion.", "The states at the Fermi level are averaged over about 0.1 eV.", "A label such as Ni1 counts that element's sites, in the structure's order.", "The formation energy is relative to bcc V, ferromagnetic fcc Ni and fcc Pt.", "Our list of phases has no other structure of this formula, so none was compared."], "structure": {"cell": {"a": 3.556, "c": 10.594}, "sites": [["V", "2g", 0, 0, 0.3308], ["Ni", "1c", 0.5, 0.5, 0], ["Ni", "2e", 0, 0.5, 0.5], ["Ni", "2h", 0.5, 0.5, 0.339], ["Ni", "4i", 0, 0.5, 0.1786], ["Pt", "1a", 0, 0, 0]], "relaxed_in": "r²SCAN", "before_relaxation": {"source": "a calculated one from the Alexandria database", "space_group": "P4/mmm", "cell": {"a": 3.592, "c": 10.746}, "sites": [["V", "2g", 0, 0, 0.3306], ["Ni", "1c", 0.5, 0.5, 0], ["Ni", "2e", 0, 0.5, 0.5], ["Ni", "2h", 0.5, 0.5, 0.3392], ["Ni", "4i", 0, 0.5, 0.1782], ["Pt", "1a", 0, 0, 0]]}}, "values": {"formation_energy_eV_per_atom": -0.152, "energy_above_hull_meV_per_atom": 49, "cohesive_energy_eV_per_atom": 4.89, "band_gap_eV": 0.0, "states_at_fermi_level_per_eV_per_atom": 0.49, "unenhanced_sommerfeld_coefficient_mJ_per_K2_per_mol_of_atoms": 1.14, "density_g_per_cm3": 10.23, "volume_Å3_per_atom": 11.16, "magnetic_order": "none", "formation_energy_with_spin_orbit_eV_per_atom": -0.151, "band_gap_with_spin_orbit_eV": 0.0, "states_at_fermi_level_with_spin_orbit_per_eV_per_atom": 0.51, "dimensions_of_bonding": 3, "is_polar": false, "nearest_neighbours_Å": {"V–Ni": 2.4, "Ni–Ni": 2.46, "Ni–Pt": 2.51}, "neighbours": {"V": "12 Ni (4 at 2.40 and 8 at 2.52 Å) [cuboctahedron]", "Ni1": "4 Pt at 2.51 Å and 8 Ni at 2.60 Å [cuboctahedron]", "Ni2": "8 Ni (4 at 2.46 and 4 at 2.51 Å) and 4 V at 2.52 Å [cuboctahedron]", "Ni3": "8 Ni at 2.46 Å and 4 V at 2.52 Å [cuboctahedron]", "Ni4": "2 V at 2.40 Å, 8 Ni (2 at 2.46, 4 at 2.51 and 2 at 2.60 Å) and 2 Pt at 2.60 Å [cuboctahedron]", "Pt": "12 Ni (4 at 2.51 and 8 at 2.60 Å) [cuboctahedron]"}, "shortest_distances_of_other_pairs_Å": {"V–Pt": 3.5, "V–V": 3.56, "Pt–Pt": 3.56}, "lowest_mixture_of_other_formulas": [{"formula": "VNi3", "space_group": "I4/mmm", "share_of_atoms": 0.333, "formation_energy_eV_per_atom": -0.223, "structure_is_from": "the Materials Project"}, {"formula": "VNi2Pt", "space_group": "I-4m2", "share_of_atoms": 0.333, "formation_energy_eV_per_atom": -0.38, "structure_is_from": "Alexandria"}, {"formula": "Ni", "share_of_atoms": 0.333}], "energy_above_that_mixture_meV_per_atom": 49}, "notes_on_the_results": {"notes": ["No lower state came from starting with parallel or opposed spins. The first, coarse run had moments, which died in the relaxation."]}, "run_times": {"relaxation_and_ground_state": ["The learned potential PET-OMat, first guess at the structure, which DFT may not use (12 atoms): 10 s on 4 vCPUs (AMD EPYC).", "r²SCAN single point, 8 runs (12 atoms): from 15 s (100 k-points, spin-polarised) to 45 s (324 k-points, spin-polarised, light settings) on 4 vCPUs (Intel Xeon), summing to 3.5 min.", "r²SCAN single point, 4 runs (24 atoms, spin-polarised, light settings): from 14 s (192 k-points) to 45 s (200 k-points) on 16 vCPUs, summing to 2.0 min.", "r²SCAN relaxation, 2 runs (12 atoms, 288 k-points, spin-polarised, 5 steps): 12 to 37 s each on 16 vCPUs.", "r²SCAN single point with band energies (12 atoms, 324 k-points, bands at 164 k-points): 10 s on 16 vCPUs (AMD EPYC).", "r²SCAN single point with density of states (12 atoms, 128 k-points, 1,024-point k-mesh for the density of states): 32 s on 4 vCPUs (Intel Xeon).", "r²SCAN+SOC single point with density of states (12 atoms, 128 k-points, 1,024-point k-mesh for the density of states): 52 s on 16 vCPUs (Intel Xeon).", "Together these used 79 vCPU-minutes."]}}